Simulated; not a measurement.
{"formula": "NH4InCl4", "space_group": "I4_1/a", "property": "band gap", "method": {"name": "HSE06, without phonons or spin–orbit coupling, but for the values that name the coupling", "program": "dft", "known_error": "In our tests on crystals of molecules or rare-gas atoms, HSE06's gap was 2 to 4.6 eV narrower than our G₀W₀'s and 3.8 narrower than one measured band gap, though 0.3 above one edge of absorption."}, "values": {"band_gap_eV": 5.11, "gap_type": "direct", "valence_top_at": "Γ", "conduction_bottom_at": "Γ", "least_direct_gap_eV": 5.11, "band_gap_with_spin_orbit_eV": 5.08}, "structure": {"origin_choice": 2, "cell": {"a": 6.992, "c": 14.879}, "sites": [["N", "4a", 0, 0.25, 0.125], ["H", "16f", -0.0433, 0.1388, 0.1651], ["In", "4b", 0, 0.25, 0.625], ["Cl", "16f", 0.1684, 0.0155, 0.7105]], "relaxed_in": "r²SCAN+rVV10", "starting_structure": "a calculated one from the Materials Project"}, "ground_state": {"method": "r²SCAN+rVV10", "program": "dft", "energy_above_hull_meV_per_atom": 8, "band_gap_eV": 4.21, "magnetic_order": "none"}, "notes_on_the_results": {"notes": ["The gap with spin–orbit coupling is HSE06's, less the 0.03 eV that the coupling takes from the gap in r²SCAN on this structure."]}, "run_times": {"this_property": ["HSE06 single point with band energies (20 atoms, 16 k-points, bands at 2 k-points): 12 s on 16 vCPUs (AMD EPYC).", "r²SCAN single point, 2 runs (20 atoms): 8 s (32 k-points) and 11 s (128 k-points) on 4 vCPUs (AMD EPYC).", "r²SCAN single point with band energies (20 atoms, 32 k-points, bands at 34 k-points): 5 s on 16 vCPUs (AMD EPYC).", "r²SCAN single point with band energies (20 atoms, 32 k-points, bands at 3 k-points): 9 s on 4 vCPUs (AMD EPYC).", "r²SCAN+SOC single point with band energies (20 atoms, 32 k-points, with a search for the band edges over many further k-points): 15 s on 16 vCPUs (AMD EPYC).", "Together these used 10 vCPU-minutes.", "Of these, the runs added for a study of the band edges with spin–orbit coupling (methods run: r²SCAN, r²SCAN+SOC) used 7.2 vCPU-minutes.", "A calculation may also rest on runs that weren't added for it."]}}